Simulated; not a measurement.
{"formula": "Tl3Ce2NpS6", "space_group": "C2/m", "property": "refractive index and optical absorption", "method": {"name": "r²SCAN+rVV10 by independent particles, moved to HSE06's gap, without excitons, local fields, phonons or spin–orbit coupling", "program": "dft", "known_error": "We have no test on magnets, and in our tests on 54 other crystals with direct gaps over 1.2 eV, it missed the refractive index measured below the gap by 3% on average."}, "notes": ["Spin–orbit coupling, which is left out, splits a partly filled f shell, and may change the gap and this spectrum markedly.", "The onsets share the error of HSE06's gap. We have no test on such magnets, and in our tests on four magnetic dioxides of actinides HSE06 missed the measured gap by 0.3 eV on average.", "Coordinates of k are in the reciprocal axes of the conventional cell.", "The remaining notes are on the crystal's structure and ground state.", "r²SCAN leaves the 4f electron of trivalent Ce at the Fermi level, which can make an insulator a metal. A partly filled 4f shell has several states in r²SCAN, and a calculation can end in one that is up to 0.1 eV per atom above the lowest.", "A partly filled 5f shell has several states in r²SCAN, and a calculation can end in one that is up to 0.1 eV per atom above the lowest, with another gap and another ranking of the magnetic orders.", "The ground state's moments on neptunium are the spins alone, without the orbital moments that spin–orbit coupling brings. The real moments on neptunium, and their order, may be quite different, or they may vanish.", "r²SCAN puts the filled 5f levels of neptunium too high and the empty ones too low, so the real gap may be much wider than r²SCAN's.", "With spin–orbit coupling a gap in r²SCAN+rVV10 is usually too narrow, so it needn't be nearer the real one than the gap without.", "r²SCAN+rVV10 can choose the wrong magnetic order, or give one to a crystal that really has none."], "caution": "Some of these results are doubtful; see the notes after them.", "structure": {"cell": {"a": 7.224, "b": 12.511, "c": 7.762, "beta": 108.07}, "sites": [["Tl", "2a", 0, 0, 0], ["Tl", "4g", 0, 0.3327, 0], ["Ce", "4h", 0, 0.1666, 0.5], ["Np", "2d", 0, 0.5, 0.5], ["S", "4i", 0.2402, 0, 0.7062], ["S", "8j", 0.2325, 0.3357, 0.7046]], "relaxed_in": "r²SCAN+rVV10", "starting_structure": "a calculated one from the Alexandria database"}, "values": {"refractive_index_at_long_wavelengths": 2.46, "electronic_permittivity": 6.05, "refractive_index_at_589_nm": 2.62, "refractive_index_at_589_nm_by_polarisation": {"perpendicular to the ab plane": 2.53, "along a": 2.66, "along b": 2.66}, "birefringence_at_long_wavelengths": 0.069, "birefringence_at_589_nm": 0.124, "abbe_number": null, "onset_of_direct_absorption_at_1_per_μm_eV": 2.51, "onset_above_band_gap_eV": 0.15, "onset_of_direct_absorption_at_10_per_μm_eV": 3.16, "direct_absorption_at_589_nm_per_μm": 0, "efficiency_of_an_ideal_solar_cell_0.5_μm_thick_by_direct_absorption_percent": 10.8}, "ground_state": {"method": "r²SCAN+rVV10", "program": "dft", "energy_above_hull_meV_per_atom": 2, "magnetic_order": "ferromagnetic", "kind_of_order_is_decided_in_this_method": false}, "notes_on_the_results": {"notes": ["Every transition is moved up by 1.64 eV, which makes the least direct gap 2.45 eV, as in HSE06. The band gap in HSE06 is 2.36 eV, and without phonons nothing is absorbed between the two.", "The transition across r²SCAN+rVV10's least direct gap, at a point near k = (0.28, 0, −0.3), is forbidden or nearly so: its Kane energy 2|p|²/m is under 0.01 eV. The first transition at that point whose mean Kane energy is 1 eV or more lies 2.72 eV higher.", "Some polarisation reaches 1 per μm at 2.51 eV, and at 2.60 eV all of them do, a spread of 0.09 eV. The first polarisation lies along a and the last perpendicular to the ab plane, 90° apart.", "Up to 9 eV, the mean ε₂, smoothed by 0.1 eV, has peaks of 0.52 at 2.7 eV, 3.5 at 3.3 eV, 1.3 at 4.2 eV and 12 at 6.4 eV.", "The mean index rises by 0.2159 from 656 to 486 nm, for an Abbe number of 7.5, which doesn't count, since the crystal absorbs at or near those wavelengths.", "Sunlight (AM1.5G) offers 8.1 mA/cm² above the band gap of 2.36 eV, of which a film 500 nm thick on a mirror, with no reflection at its front, absorbs 5.7 by direct transitions. With only the radiative loss of a perfect absorber with that gap, a film's efficiency would be 10.8%. That is as uncertain as the absorption near the edge.", "The shift exceeds the gap that it corrects, so the strength of the absorption near the edge is uncertain. Where that absorption is strong, the index is uncertain too, even at long wavelengths. In a magnet one shift for all transitions is crude, and those within an ion's own shell, which colour many such crystals, are missing. With Tl and Np, spin–orbit coupling could lower the edge by anything from almost nothing to about 1.2 eV, and no value from this spectrum is corrected for that. If p, d or f levels of Tl and Np form a band edge, spin–orbit coupling mixes them, which can brighten a weak or forbidden transition, though not one that parity forbids, and can shrink the spread between polarisations. r²SCAN+rVV10 misplaces the f levels of Ce and Np, so the transitions from or to them are unreliable.", "The remaining notes are on the crystal's structure and ground state.", "The magnetic order is undecided, since the lowest states are too close to rank with confidence."]}, "run_times": {"this_property": ["HSE06 single point with band energies, 2 runs (12 atoms, 3×3×3 k-mesh, bands at 9 k-points, spin-polarised): 6.9 to 8.9 min each on 16 vCPUs.", "PBEsol+U single point, 2 runs (12 atoms, 8 k-points, spin-polarised): 20 s to 2.1 min each on 4 vCPUs (Intel Xeon).", "PBEsol+U search for the lowest filling of the orbitals (12 atoms, 8 k-points, spin-polarised, light settings): 53 s on 4 vCPUs (Intel Xeon).", "r²SCAN+rVV10 single point with independent-particle optics, 2 runs (12 atoms, 120 k-points, spin-polarised): 89 s (1 k-point for the optics, 55 empty bands) and 18 min (96 empty bands, k·p interpolation between the k-points) on 16 vCPUs.", "Together these used 9.7 vCPU-hours."]}}